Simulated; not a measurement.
{"material": "amorphous Ti₀.₈Mg₀.₂O₁.₈ on 4H-SiC", "family": "amorphous insulators on GaN and silicon carbide", "design": {"channel": "4H-SiC", "host": "Ti", "guest": "Mg", "share": 0.2, "nitrogen": 0}, "what": "one periodic stack of amorphous Ti₀.₈Mg₀.₂O₁.₈ and 4H-SiC(0001), with two interfaces", "formula": "Mg7Ti28C120H24O75Si120", "method": "Quenched from the melt with the learned potential PET-MAD, and partly relaxed in r²SCAN with the channel's inner planes held. The barriers use this stack's line-up, HSE06 edges for the channel, and dielectric-dependent PBE0 edges for the vibrating glass. The channel is two mirrored halves, whose backs are capped with hydrogen and face each other across a gap.", "check_against_measurements": {"summary": "Barriers for holes were compared with 18 photoemission values from three groups, mostly of simple oxides on GaN. A change of insulator within one group's values was 0.63 eV off, against 1.03 eV for predicting no change, but among the metal oxides alone it was hardly better than predicting no change. Barriers for electrons failed the same check (1.6 eV off, no better than no change), and oxynitrides, the interface's own dipole and the other properties are unchecked.", "properties": {"barrier for holes": {"bar": "missed, with an error in a change of 0.63 eV, where 0.5 was allowed and predicting no change gives 1.03", "least_change_taken_as_resolved": "0.65 eV"}}, "failed": {"barrier for electrons": "an error in a change of 1.63 eV, against a bar of 0.50 and 1.60 for predicting no change"}}, "known_limit": "Against 12 measured cases on GaN and SiC, ten of this method's conduction edges were within about 0.8 eV, as often high as low. MgO's was about 3 eV too low, and that of an oxide of Al and Ti 1.5 eV too high. So a change in the barrier for electrons between insulators was no better than predicting none.", "caveats": ["By our own rule, a cell is partly crystallised if its cations' strongest Bragg peak is over half a perfect crystal's. Glassy ones have 0.15 to 0.4 of it, and some lie between.", "The hybrid's gaps of these glasses can miss those of real films by about 2 eV either way. Silica's is 9.9 eV against a measured 8.9 (Afanas'ev and Stesmans, 2000), and MgO's barriers on GaN are 2.3 eV for holes and 0.1 for electrons, against a measured 1.2 and 2.8 (Supardan and colleagues, 2019)."], "quench_ps": 13.8, "partly_crystallised": false, "strongest_bragg_peak_of_the_cations": 0.262, "barriers_ev": {"electrons": -0.296, "holes": 2.109}, "r2scan_gap_at_one_k_point_ev": 1.684, "largest_force_left_ev_angstrom": 0.199, "structure_from_learned_potential": {"lattice_angstrom": [[9.228, 5.328, 0.0], [-9.228, 5.328, 0.0], [0.0, 0.0, 42.851]], "sites_fractional": [["Si", 0.9983, 0.5049, 0.6408], ["Si", 0.1662, 0.8385, 0.6402], ["Si", 0.0, 0.0029, 0.6393], ["Si", 0.1693, 0.3401, 0.6407], ["Si", 0.3333, 0.6705, 0.6375], ["Si", 0.3294, 0.1674, 0.6402], ["Si", 0.4992, 0.5062, 0.639], ["Si", 0.666, 0.8374, 0.639], ["Si", 0.5013, 0.0105, 0.6407], ["Si", 0.6689, 0.3389, 0.6394], ["Si", 0.8336, 0.6687, 0.6394], ["Si", 0.8292, 0.1652, 0.6418], ["C", 0.1647, 0.6705, 0.6252], ["C", 0.3328, 0.0034, 0.6252], ["C", 0.1661, 0.1715, 0.6254], ["C", 0.3327, 0.5032, 0.6236], ["C", 0.5002, 0.8407, 0.6253], ["C", 0.4986, 0.3356, 0.6264], ["C", 0.6677, 0.6706, 0.6251], ["C", 0.834, 0.0035, 0.6251], ["C", 0.6683, 0.1716, 0.6252], ["C", 0.8335, 0.503, 0.6244], ["C", 0.9997, 0.8361, 0.625], ["C", 0.9982, 0.3352, 0.6276], ["Si", 0.1658, 0.6673, 0.581], ["Si", 0.3333, 0.0004, 0.5811], ["Si", 0.1666, 0.1677, 0.5811], ["Si", 0.333, 0.5001, 0.5803], ["Si", 0.5001, 0.8351, 0.581], ["Si", 0.4995, 0.3333, 0.5813], ["Si", 0.667, 0.6674, 0.5809], ["Si", 0.8336, 0.0009, 0.581], ["Si", 0.6672, 0.1674, 0.5811], ["Si", 0.8335, 0.5003, 0.5807], ["Si", 0.9999, 0.8337, 0.5809], ["Si", 0.9994, 0.3334, 0.5819], ["C", 0.1667, 0.5, 0.5662], ["C", 0.3333, 0.8333, 0.5662], ["C", 0.1667, 1.0, 0.5662], ["C", 0.3333, 0.3333, 0.5662], ["C", 0.5, 0.6667, 0.5662], ["C", 0.5, 0.1667, 0.5662], ["C", 0.6667, 0.5, 0.5662], ["C", 0.8333, 0.8333, 0.5662], ["C", 0.6667, 1.0, 0.5662], ["C", 0.8333, 0.3333, 0.5662], ["C", 0.0, 0.6667, 0.5662], ["C", 0.0, 0.1667, 0.5662], ["Si", 0.1667, 0.5, 0.522], ["Si", 0.3333, 0.8333, 0.522], ["Si", 0.1667, 1.0, 0.522], ["Si", 0.3333, 0.3333, 0.522], ["Si", 0.5, 0.6667, 0.522], ["Si", 0.5, 0.1667, 0.522], ["Si", 0.6667, 0.5, 0.522], ["Si", 0.8333, 0.8333, 0.522], ["Si", 0.6667, 1.0, 0.522], ["Si", 0.8333, 0.3333, 0.522], ["Si", 0.0, 0.6667, 0.522], ["Si", 0.0, 0.1667, 0.522], ["C", 0.1667, 0.6667, 0.5073], ["C", 0.3333, 0.0, 0.5073], ["C", 0.1667, 0.1667, 0.5073], ["C", 0.3333, 0.5, 0.5073], ["C", 0.5, 0.8333, 0.5073], ["C", 0.5, 0.3333, 0.5073], ["C", 0.6667, 0.6667, 0.5073], ["C", 0.8333, 0.0, 0.5073], ["C", 0.6667, 0.1667, 0.5073], ["C", 0.8333, 0.5, 0.5073], ["C", 0.0, 0.8333, 0.5073], ["C", 0.0, 0.3333, 0.5073], ["Si", 0.1667, 0.6667, 0.4632], ["Si", 0.3333, 0.0, 0.4632], ["Si", 0.1667, 0.1667, 0.4632], ["Si", 0.3333, 0.5, 0.4632], ["Si", 0.5, 0.8333, 0.4632], ["Si", 0.5, 0.3333, 0.4632], ["Si", 0.6667, 0.6667, 0.4632], ["Si", 0.8333, 0.0, 0.4632], ["Si", 0.6667, 0.1667, 0.4632], ["Si", 0.8333, 0.5, 0.4632], ["Si", 0.0, 0.8333, 0.4632], ["Si", 0.0, 0.3333, 0.4632], ["C", 1.0, 0.5, 0.4487], ["C", 0.1667, 0.8333, 0.4487], ["C", 0.0, 0.0, 0.4487], ["C", 0.1667, 0.3333, 0.4487], ["C", 0.3333, 0.6667, 0.4487], ["C", 0.3333, 0.1667, 0.4487], ["C", 0.5, 0.5, 0.4487], ["C", 0.6667, 0.8333, 0.4487], ["C", 0.5, 1.0, 0.4487], ["C", 0.6667, 0.3333, 0.4487], ["C", 0.8333, 0.6667, 0.4487], ["C", 0.8333, 0.1667, 0.4487], ["Si", 1.0, 0.5, 0.4045], ["Si", 0.1667, 0.8333, 0.4045], ["Si", 0.0, 0.0, 0.4045], ["Si", 0.1667, 0.3333, 0.4045], ["Si", 0.3333, 0.6667, 0.4045], ["Si", 0.3333, 0.1667, 0.4045], ["Si", 0.5, 0.5, 0.4045], ["Si", 0.6667, 0.8333, 0.4045], ["Si", 0.5, 1.0, 0.4045], ["Si", 0.6667, 0.3333, 0.4045], ["Si", 0.8333, 0.6667, 0.4045], ["Si", 0.8333, 0.1667, 0.4045], ["C", 0.1667, 0.6667, 0.3898], ["C", 0.3333, 0.0, 0.3898], ["C", 0.1667, 0.1667, 0.3898], ["C", 0.3333, 0.5, 0.3898], ["C", 0.5, 0.8333, 0.3898], ["C", 0.5, 0.3333, 0.3898], ["C", 0.6667, 0.6667, 0.3898], ["C", 0.8333, 0.0, 0.3898], ["C", 0.6667, 0.1667, 0.3898], ["C", 0.8333, 0.5, 0.3898], ["C", 0.0, 0.8333, 0.3898], ["C", 0.0, 0.3333, 0.3898], ["H", 0.1667, 0.6667, 0.3648], ["H", 0.3333, 0.0, 0.3648], ["H", 0.1667, 0.1667, 0.3648], ["H", 0.3333, 0.5, 0.3648], ["H", 0.5, 0.8333, 0.3648], ["H", 0.5, 0.3333, 0.3648], ["H", 0.6667, 0.6667, 0.3648], ["H", 0.8333, 0.0, 0.3648], ["H", 0.6667, 0.1667, 0.3648], ["H", 0.8333, 0.5, 0.3648], ["H", 0.0, 0.8333, 0.3648], ["H", 0.0, 0.3333, 0.3648], ["Si", 1.0, 0.504, 0.9977], ["Si", 0.1681, 0.8326, 0.0], ["Si", 1.0, 0.0002, 0.0009], ["Si", 0.1685, 0.3321, 0.9985], ["Si", 0.3384, 0.6707, 0.999], ["Si", 0.3305, 0.1649, 0.0001], ["Si", 0.5019, 0.5023, 0.9999], ["Si", 0.6694, 0.8329, 0.0017], ["Si", 0.499, 0.9991, 0.9997], ["Si", 0.6652, 0.3355, 0.9998], ["Si", 0.8316, 0.6627, 0.9994], ["Si", 0.8316, 0.1655, 0.9998], ["C", 0.1696, 0.6671, 0.0142], ["C", 0.3333, 0.9999, 0.0148], ["C", 0.1658, 0.1662, 0.0152], ["C", 0.3337, 0.5013, 0.0134], ["C", 0.5028, 0.835, 0.0149], ["C", 0.4975, 0.3331, 0.0145], ["C", 0.6684, 0.6665, 0.0154], ["C", 0.8344, 0.0008, 0.0153], ["C", 0.6656, 0.1675, 0.0138], ["C", 0.8328, 0.4991, 0.0149], ["C", 0.9995, 0.8318, 0.0137], ["C", 0.0007, 0.3345, 0.0125], ["Si", 0.1673, 0.6665, 0.0582], ["Si", 0.3333, 0.9999, 0.0587], ["Si", 0.1665, 0.1668, 0.0589], ["Si", 0.3331, 0.5002, 0.0581], ["Si", 0.5001, 0.8335, 0.0588], ["Si", 0.4995, 0.3334, 0.0586], ["Si", 0.6671, 0.6663, 0.059], ["Si", 0.8337, 0.0004, 0.0591], ["Si", 0.6665, 0.167, 0.0583], ["Si", 0.8333, 0.4998, 0.0585], ["Si", 0.9998, 0.8327, 0.0584], ["Si", 0.0003, 0.3339, 0.0577], ["C", 0.1667, 0.5, 0.0733], ["C", 0.3333, 0.8333, 0.0733], ["C", 0.1667, 1.0, 0.0733], ["C", 0.3333, 0.3333, 0.0733], ["C", 0.5, 0.6667, 0.0733], ["C", 0.5, 0.1667, 0.0733], ["C", 0.6667, 0.5, 0.0733], ["C", 0.8333, 0.8333, 0.0733], ["C", 0.6667, 1.0, 0.0733], ["C", 0.8333, 0.3333, 0.0733], ["C", 0.0, 0.6667, 0.0733], ["C", 0.0, 0.1667, 0.0733], ["Si", 0.1667, 0.5, 0.1175], ["Si", 0.3333, 0.8333, 0.1175], ["Si", 0.1667, 1.0, 0.1175], ["Si", 0.3333, 0.3333, 0.1175], ["Si", 0.5, 0.6667, 0.1175], ["Si", 0.5, 0.1667, 0.1175], ["Si", 0.6667, 0.5, 0.1175], ["Si", 0.8333, 0.8333, 0.1175], ["Si", 0.6667, 1.0, 0.1175], ["Si", 0.8333, 0.3333, 0.1175], ["Si", 0.0, 0.6667, 0.1175], ["Si", 0.0, 0.1667, 0.1175], ["C", 0.1667, 0.6667, 0.1322], ["C", 0.3333, 0.0, 0.1322], ["C", 0.1667, 0.1667, 0.1322], ["C", 0.3333, 0.5, 0.1322], ["C", 0.5, 0.8333, 0.1322], ["C", 0.5, 0.3333, 0.1322], ["C", 0.6667, 0.6667, 0.1322], ["C", 0.8333, 0.0, 0.1322], ["C", 0.6667, 0.1667, 0.1322], ["C", 0.8333, 0.5, 0.1322], ["C", 0.0, 0.8333, 0.1322], ["C", 0.0, 0.3333, 0.1322], ["Si", 0.1667, 0.6667, 0.1763], ["Si", 0.3333, 0.0, 0.1763], ["Si", 0.1667, 0.1667, 0.1763], ["Si", 0.3333, 0.5, 0.1763], ["Si", 0.5, 0.8333, 0.1763], ["Si", 0.5, 0.3333, 0.1763], ["Si", 0.6667, 0.6667, 0.1763], ["Si", 0.8333, 0.0, 0.1763], ["Si", 0.6667, 0.1667, 0.1763], ["Si", 0.8333, 0.5, 0.1763], ["Si", 0.0, 0.8333, 0.1763], ["Si", 0.0, 0.3333, 0.1763], ["C", 1.0, 0.5, 0.1908], ["C", 0.1667, 0.8333, 0.1908], ["C", 0.0, 0.0, 0.1908], ["C", 0.1667, 0.3333, 0.1908], ["C", 0.3333, 0.6667, 0.1908], ["C", 0.3333, 0.1667, 0.1908], ["C", 0.5, 0.5, 0.1908], ["C", 0.6667, 0.8333, 0.1908], ["C", 0.5, 1.0, 0.1908], ["C", 0.6667, 0.3333, 0.1908], ["C", 0.8333, 0.6667, 0.1908], ["C", 0.8333, 0.1667, 0.1908], ["Si", 1.0, 0.5, 0.235], ["Si", 0.1667, 0.8333, 0.235], ["Si", 0.0, 0.0, 0.235], ["Si", 0.1667, 0.3333, 0.235], ["Si", 0.3333, 0.6667, 0.235], ["Si", 0.3333, 0.1667, 0.235], ["Si", 0.5, 0.5, 0.235], ["Si", 0.6667, 0.8333, 0.235], ["Si", 0.5, 1.0, 0.235], ["Si", 0.6667, 0.3333, 0.235], ["Si", 0.8333, 0.6667, 0.235], ["Si", 0.8333, 0.1667, 0.235], ["C", 0.1667, 0.6667, 0.2498], ["C", 0.3333, 0.0, 0.2498], ["C", 0.1667, 0.1667, 0.2498], ["C", 0.3333, 0.5, 0.2498], ["C", 0.5, 0.8333, 0.2498], ["C", 0.5, 0.3333, 0.2498], ["C", 0.6667, 0.6667, 0.2498], ["C", 0.8333, 0.0, 0.2498], ["C", 0.6667, 0.1667, 0.2498], ["C", 0.8333, 0.5, 0.2498], ["C", 0.0, 0.8333, 0.2498], ["C", 0.0, 0.3333, 0.2498], ["H", 0.1667, 0.6667, 0.2747], ["H", 0.3333, 0.0, 0.2747], ["H", 0.1667, 0.1667, 0.2747], ["H", 0.3333, 0.5, 0.2747], ["H", 0.5, 0.8333, 0.2747], ["H", 0.5, 0.3333, 0.2747], ["H", 0.6667, 0.6667, 0.2747], ["H", 0.8333, 0.0, 0.2747], ["H", 0.6667, 0.1667, 0.2747], ["H", 0.8333, 0.5, 0.2747], ["H", 0.0, 0.8333, 0.2747], ["H", 0.0, 0.3333, 0.2747], ["O", 0.4689, 0.5483, 0.8409], ["Ti", 0.4239, 0.651, 0.7621], ["O", 0.4654, 0.1074, 0.7907], ["O", 0.6494, 0.3382, 0.9619], ["O", 0.1553, 0.6949, 0.912], ["O", 0.6657, 0.8469, 0.6769], ["Ti", 0.0655, 0.7945, 0.7626], ["O", 0.2553, 0.9558, 0.7374], ["O", 0.9407, 0.9933, 0.8458], ["O", 0.5188, 0.3377, 0.911], ["Mg", 0.9357, 0.8122, 0.8649], ["O", 0.9964, 0.5219, 0.6792], ["O", 0.49, 0.5194, 0.6767], ["Ti", 0.5976, 0.1995, 0.7094], ["O", 0.7562, 0.6819, 0.8382], ["O", 0.1784, 0.3161, 0.9605], ["O", 0.0015, 0.68, 0.8429], ["O", 0.5883, 0.6119, 0.9076], ["O", 0.5123, 0.043, 0.6786], ["Ti", 0.213, 0.799, 0.8339], ["Ti", 0.156, 0.0087, 0.7024], ["O", 0.7255, 0.5851, 0.7337], ["Ti", 0.3287, 0.0728, 0.8737], ["Ti", 0.2032, 0.5755, 0.8866], ["Ti", 0.3188, 0.1146, 0.7624], ["O", 0.6802, 0.3493, 0.6781], ["O", 0.1642, 0.0163, 0.7891], ["Ti", 0.6421, 0.4857, 0.9328], ["O", 0.6854, 0.9117, 0.9098], ["O", 0.172, 0.8279, 0.9616], ["O", 0.7527, 0.1557, 0.7924], ["O", 0.8108, 0.4943, 0.9083], ["O", 0.8377, 0.6554, 0.6774], ["Ti", 0.3183, 0.835, 0.9346], ["O", 0.777, 0.3542, 0.7311], ["O", 0.2784, 0.4997, 0.7883], ["O", 0.9998, 0.1333, 0.7947], ["O", 0.9415, 0.4762, 0.7953], ["Mg", 0.1858, 0.6889, 0.7027], ["O", 0.3131, 0.1543, 0.9618], ["O", 0.1603, 0.9595, 0.8507], ["O", 0.1897, 0.3602, 0.6792], ["O", 0.2596, 0.4444, 0.8919], ["O", 0.6733, 0.414, 0.7876], ["Ti", 0.7036, 0.9776, 0.708], ["Mg", 0.5321, 0.1705, 0.9332], ["O", 0.3266, 0.6622, 0.6754], ["Ti", 0.8028, 0.343, 0.8792], ["O", 0.9978, 0.0082, 0.9619], ["Ti", 0.1053, 0.0813, 0.824], ["Ti", 0.3356, 0.4173, 0.8146], ["O", 0.6655, 0.1787, 0.8957], ["O", 0.3719, 0.9988, 0.9103], ["O", 0.8956, 0.708, 0.7845], ["O", 0.3068, 0.1443, 0.6785], ["Ti", 0.837, 0.0156, 0.9368], ["O", 0.9897, 0.1344, 0.9129], ["Ti", 0.5665, 0.4554, 0.7542], ["Mg", 0.4306, 0.4232, 0.8819], ["O", 0.9972, 0.5251, 0.9609], ["Ti", 0.166, 0.1627, 0.9373], ["O", 0.007, 0.4268, 0.8841], ["Ti", 0.9684, 0.6548, 0.9299], ["Mg", 0.058, 0.2673, 0.8765], ["O", 0.5192, 0.521, 0.9621], ["Ti", 0.7772, 0.7952, 0.7543], ["Ti", 0.856, 0.328, 0.7688], ["O", 0.0197, 0.6499, 0.732], ["O", 0.7686, 0.874, 0.7918], ["O", 0.4339, 0.2443, 0.8507], ["O", 0.4736, 0.7943, 0.7887], ["O", 0.8597, 0.1954, 0.8526], ["O", 0.1947, 0.7884, 0.7929], ["O", 0.1671, 0.8475, 0.679], ["O", 0.6823, 0.8348, 0.9633], ["O", 0.9632, 0.7928, 0.9088], ["Ti", 0.8541, 0.5661, 0.8166], ["O", 0.5795, 0.6091, 0.782], ["O", 0.19, 0.161, 0.7357], ["Ti", 0.8175, 0.062, 0.8241], ["O", 0.0132, 0.0003, 0.6776], ["O", 0.4156, 0.7613, 0.9046], ["O", 0.6512, 0.9014, 0.8416], ["O", 0.3929, 0.9557, 0.8521], ["Ti", 0.0233, 0.1556, 0.7524], ["Ti", 0.6328, 0.7291, 0.8214], ["O", 0.8167, 0.1424, 0.9617], ["O", 0.6175, 0.79, 0.7358], ["O", 0.2431, 0.1621, 0.8997], ["O", 0.7284, 0.3815, 0.8425], ["O", 0.8246, 0.6482, 0.9611], ["O", 0.4009, 0.3073, 0.7911], ["O", 0.0009, 0.3105, 0.7498], ["O", 0.613, 0.0589, 0.7331], ["O", 0.9775, 0.8779, 0.7384], ["O", 0.8539, 0.0176, 0.735], ["Mg", 0.5597, 0.954, 0.8782], ["O", 0.243, 0.6549, 0.8481], ["Ti", 0.5443, 0.7286, 0.9293], ["Ti", 0.5456, 0.2712, 0.8146], ["Ti", 0.8561, 0.5394, 0.7066], ["O", 0.2993, 0.6297, 0.7305], ["O", 0.4844, 0.993, 0.9615], ["O", 0.365, 0.6963, 0.9606], ["O", 0.4914, 0.253, 0.735], ["Mg", 0.5593, 0.9948, 0.7772], ["Ti", 0.3416, 0.5124, 0.6998], ["O", 0.8057, 0.1388, 0.6801], ["O", 0.4171, 0.4732, 0.7359], ["O", 0.1897, 0.2689, 0.8396]]}, "structure_after_r2scan": {"lattice_angstrom": [[9.228, 5.328, 0.0], [-9.228, 5.328, 0.0], [0.0, 0.0, 42.851]], "sites_fractional": [["Si", 0.9983, 0.503, 0.6408], ["Si", 0.1676, 0.8362, 0.6395], ["Si", 0.0019, 0.0007, 0.6397], ["Si", 0.1693, 0.3375, 0.6403], ["Si", 0.3336, 0.6679, 0.6379], ["Si", 0.3324, 0.1667, 0.6392], ["Si", 0.4985, 0.5039, 0.639], ["Si", 0.6661, 0.8338, 0.6386], ["Si", 0.5028, 0.0072, 0.6408], ["Si", 0.6692, 0.337, 0.6393], ["Si", 0.8332, 0.6664, 0.6393], ["Si", 0.8297, 0.1628, 0.6415], ["C", 0.1654, 0.6683, 0.6252], ["C", 0.3346, 0.0018, 0.625], ["C", 0.167, 0.1694, 0.6253], ["C", 0.3326, 0.5014, 0.6235], ["C", 0.5004, 0.8378, 0.6252], ["C", 0.5, 0.3351, 0.6261], ["C", 0.6674, 0.6677, 0.6249], ["C", 0.8352, 0.0011, 0.6254], ["C", 0.6686, 0.17, 0.6252], ["C", 0.8336, 0.5012, 0.6244], ["C", 0.0001, 0.834, 0.6251], ["C", 0.9983, 0.3335, 0.6276], ["Si", 0.166, 0.6668, 0.5809], ["Si", 0.3337, 1.0, 0.5809], ["Si", 0.1666, 0.1673, 0.581], ["Si", 0.333, 0.4999, 0.5803], ["Si", 0.4999, 0.8346, 0.581], ["Si", 0.4998, 0.3334, 0.5811], ["Si", 0.6668, 0.6668, 0.5808], ["Si", 0.834, 0.0004, 0.5811], ["Si", 0.6672, 0.1672, 0.5811], ["Si", 0.8335, 0.5, 0.5807], ["Si", 0.9998, 0.8332, 0.5809], ["Si", 0.9993, 0.3331, 0.5819], ["C", 0.1667, 0.5, 0.5662], ["C", 0.3333, 0.8333, 0.5662], ["C", 0.1667, 1.0, 0.5662], ["C", 0.3333, 0.3333, 0.5662], ["C", 0.5, 0.6667, 0.5662], ["C", 0.5, 0.1667, 0.5662], ["C", 0.6667, 0.5, 0.5662], ["C", 0.8333, 0.8333, 0.5662], ["C", 0.6667, 1.0, 0.5662], ["C", 0.8333, 0.3333, 0.5662], ["C", 0.0, 0.6667, 0.5662], ["C", 0.0, 0.1667, 0.5662], ["Si", 0.1667, 0.5, 0.522], ["Si", 0.3333, 0.8333, 0.522], ["Si", 0.1667, 1.0, 0.522], ["Si", 0.3333, 0.3333, 0.522], ["Si", 0.5, 0.6667, 0.522], ["Si", 0.5, 0.1667, 0.522], ["Si", 0.6667, 0.5, 0.522], ["Si", 0.8333, 0.8333, 0.522], ["Si", 0.6667, 1.0, 0.522], ["Si", 0.8333, 0.3333, 0.522], ["Si", 0.0, 0.6667, 0.522], ["Si", 0.0, 0.1667, 0.522], ["C", 0.1667, 0.6667, 0.5073], ["C", 0.3333, 0.0, 0.5073], ["C", 0.1667, 0.1667, 0.5073], ["C", 0.3333, 0.5, 0.5073], ["C", 0.5, 0.8333, 0.5073], ["C", 0.5, 0.3333, 0.5073], ["C", 0.6667, 0.6667, 0.5073], ["C", 0.8333, 0.0, 0.5073], ["C", 0.6667, 0.1667, 0.5073], ["C", 0.8333, 0.5, 0.5073], ["C", 0.0, 0.8333, 0.5073], ["C", 0.0, 0.3333, 0.5073], ["Si", 0.1667, 0.6667, 0.4632], ["Si", 0.3333, 0.0, 0.4632], ["Si", 0.1667, 0.1667, 0.4632], ["Si", 0.3333, 0.5, 0.4632], ["Si", 0.5, 0.8333, 0.4632], ["Si", 0.5, 0.3333, 0.4632], ["Si", 0.6667, 0.6667, 0.4632], ["Si", 0.8333, 0.0, 0.4632], ["Si", 0.6667, 0.1667, 0.4632], ["Si", 0.8333, 0.5, 0.4632], ["Si", 0.0, 0.8333, 0.4632], ["Si", 0.0, 0.3333, 0.4632], ["C", 1.0, 0.5, 0.4487], ["C", 0.1667, 0.8333, 0.4487], ["C", 0.0, 0.0, 0.4487], ["C", 0.1667, 0.3333, 0.4487], ["C", 0.3333, 0.6667, 0.4487], ["C", 0.3333, 0.1667, 0.4487], ["C", 0.5, 0.5, 0.4487], ["C", 0.6667, 0.8333, 0.4487], ["C", 0.5, 1.0, 0.4487], ["C", 0.6667, 0.3333, 0.4487], ["C", 0.8333, 0.6667, 0.4487], ["C", 0.8333, 0.1667, 0.4487], ["Si", 1.0, 0.5, 0.4045], ["Si", 0.1667, 0.8333, 0.4045], ["Si", 0.0, 0.0, 0.4045], ["Si", 0.1667, 0.3333, 0.4045], ["Si", 0.3333, 0.6667, 0.4045], ["Si", 0.3333, 0.1667, 0.4045], ["Si", 0.5, 0.5, 0.4045], ["Si", 0.6667, 0.8333, 0.4045], ["Si", 0.5, 1.0, 0.4045], ["Si", 0.6667, 0.3333, 0.4045], ["Si", 0.8333, 0.6667, 0.4045], ["Si", 0.8333, 0.1667, 0.4045], ["C", 0.1667, 0.6667, 0.3898], ["C", 0.3333, 0.0, 0.3898], ["C", 0.1667, 0.1667, 0.3898], ["C", 0.3333, 0.5, 0.3898], ["C", 0.5, 0.8333, 0.3898], ["C", 0.5, 0.3333, 0.3898], ["C", 0.6667, 0.6667, 0.3898], ["C", 0.8333, 0.0, 0.3898], ["C", 0.6667, 0.1667, 0.3898], ["C", 0.8333, 0.5, 0.3898], ["C", 0.0, 0.8333, 0.3898], ["C", 0.0, 0.3333, 0.3898], ["H", 0.1667, 0.6667, 0.3648], ["H", 0.3333, 0.0, 0.3648], ["H", 0.1667, 0.1667, 0.3648], ["H", 0.3333, 0.5, 0.3648], ["H", 0.5, 0.8333, 0.3648], ["H", 0.5, 0.3333, 0.3648], ["H", 0.6667, 0.6667, 0.3648], ["H", 0.8333, 0.0, 0.3648], ["H", 0.6667, 0.1667, 0.3648], ["H", 0.8333, 0.5, 0.3648], ["H", 0.0, 0.8333, 0.3648], ["H", 0.0, 0.3333, 0.3648], ["Si", 0.9985, 0.5004, 0.998], ["Si", 0.1668, 0.83, 0.0], ["Si", 0.9986, 0.9978, 0.0011], ["Si", 0.167, 0.3294, 0.9985], ["Si", 0.3369, 0.6681, 0.9996], ["Si", 0.3289, 0.1623, 0.0001], ["Si", 0.5011, 0.5009, 0.9998], ["Si", 0.6684, 0.8306, 0.0019], ["Si", 0.4975, 0.9963, 0.9998], ["Si", 0.6638, 0.3326, 0.0001], ["Si", 0.8303, 0.66, 0.9995], ["Si", 0.8304, 0.1633, 0.9997], ["C", 0.168, 0.6647, 0.0142], ["C", 0.3319, 0.9976, 0.0147], ["C", 0.1647, 0.1641, 0.0152], ["C", 0.3324, 0.4987, 0.0132], ["C", 0.502, 0.8329, 0.015], ["C", 0.4963, 0.3314, 0.0143], ["C", 0.6674, 0.6644, 0.0153], ["C", 0.8333, 0.9989, 0.0153], ["C", 0.6646, 0.1651, 0.0137], ["C", 0.8316, 0.4966, 0.0148], ["C", 0.9985, 0.8296, 0.0135], ["C", 0.9997, 0.3319, 0.0124], ["Si", 0.167, 0.6661, 0.0583], ["Si", 0.333, 0.9995, 0.0587], ["Si", 0.1663, 0.1664, 0.0589], ["Si", 0.3328, 0.4996, 0.0581], ["Si", 0.5001, 0.8333, 0.0589], ["Si", 0.4991, 0.333, 0.0585], ["Si", 0.6669, 0.6659, 0.059], ["Si", 0.8335, 0.0, 0.0591], ["Si", 0.6663, 0.1665, 0.0584], ["Si", 0.833, 0.4993, 0.0585], ["Si", 0.9996, 0.8323, 0.0584], ["Si", 0.0, 0.3333, 0.0577], ["C", 0.1667, 0.5, 0.0733], ["C", 0.3333, 0.8333, 0.0733], ["C", 0.1667, 1.0, 0.0733], ["C", 0.3333, 0.3333, 0.0733], ["C", 0.5, 0.6667, 0.0733], ["C", 0.5, 0.1667, 0.0733], ["C", 0.6667, 0.5, 0.0733], ["C", 0.8333, 0.8333, 0.0733], ["C", 0.6667, 1.0, 0.0733], ["C", 0.8333, 0.3333, 0.0733], ["C", 0.0, 0.6667, 0.0733], ["C", 0.0, 0.1667, 0.0733], ["Si", 0.1667, 0.5, 0.1175], ["Si", 0.3333, 0.8333, 0.1175], ["Si", 0.1667, 1.0, 0.1175], ["Si", 0.3333, 0.3333, 0.1175], ["Si", 0.5, 0.6667, 0.1175], ["Si", 0.5, 0.1667, 0.1175], ["Si", 0.6667, 0.5, 0.1175], ["Si", 0.8333, 0.8333, 0.1175], ["Si", 0.6667, 1.0, 0.1175], ["Si", 0.8333, 0.3333, 0.1175], ["Si", 0.0, 0.6667, 0.1175], ["Si", 0.0, 0.1667, 0.1175], ["C", 0.1667, 0.6667, 0.1322], ["C", 0.3333, 0.0, 0.1322], ["C", 0.1667, 0.1667, 0.1322], ["C", 0.3333, 0.5, 0.1322], ["C", 0.5, 0.8333, 0.1322], ["C", 0.5, 0.3333, 0.1322], ["C", 0.6667, 0.6667, 0.1322], ["C", 0.8333, 0.0, 0.1322], ["C", 0.6667, 0.1667, 0.1322], ["C", 0.8333, 0.5, 0.1322], ["C", 0.0, 0.8333, 0.1322], ["C", 0.0, 0.3333, 0.1322], ["Si", 0.1667, 0.6667, 0.1763], ["Si", 0.3333, 0.0, 0.1763], ["Si", 0.1667, 0.1667, 0.1763], ["Si", 0.3333, 0.5, 0.1763], ["Si", 0.5, 0.8333, 0.1763], ["Si", 0.5, 0.3333, 0.1763], ["Si", 0.6667, 0.6667, 0.1763], ["Si", 0.8333, 0.0, 0.1763], ["Si", 0.6667, 0.1667, 0.1763], ["Si", 0.8333, 0.5, 0.1763], ["Si", 0.0, 0.8333, 0.1763], ["Si", 0.0, 0.3333, 0.1763], ["C", 1.0, 0.5, 0.1908], ["C", 0.1667, 0.8333, 0.1908], ["C", 0.0, 0.0, 0.1908], ["C", 0.1667, 0.3333, 0.1908], ["C", 0.3333, 0.6667, 0.1908], ["C", 0.3333, 0.1667, 0.1908], ["C", 0.5, 0.5, 0.1908], ["C", 0.6667, 0.8333, 0.1908], ["C", 0.5, 1.0, 0.1908], ["C", 0.6667, 0.3333, 0.1908], ["C", 0.8333, 0.6667, 0.1908], ["C", 0.8333, 0.1667, 0.1908], ["Si", 1.0, 0.5, 0.235], ["Si", 0.1667, 0.8333, 0.235], ["Si", 0.0, 0.0, 0.235], ["Si", 0.1667, 0.3333, 0.235], ["Si", 0.3333, 0.6667, 0.235], ["Si", 0.3333, 0.1667, 0.235], ["Si", 0.5, 0.5, 0.235], ["Si", 0.6667, 0.8333, 0.235], ["Si", 0.5, 1.0, 0.235], ["Si", 0.6667, 0.3333, 0.235], ["Si", 0.8333, 0.6667, 0.235], ["Si", 0.8333, 0.1667, 0.235], ["C", 0.1667, 0.6667, 0.2498], ["C", 0.3333, 0.0, 0.2498], ["C", 0.1667, 0.1667, 0.2498], ["C", 0.3333, 0.5, 0.2498], ["C", 0.5, 0.8333, 0.2498], ["C", 0.5, 0.3333, 0.2498], ["C", 0.6667, 0.6667, 0.2498], ["C", 0.8333, 0.0, 0.2498], ["C", 0.6667, 0.1667, 0.2498], ["C", 0.8333, 0.5, 0.2498], ["C", 0.0, 0.8333, 0.2498], ["C", 0.0, 0.3333, 0.2498], ["H", 0.1667, 0.6667, 0.2747], ["H", 0.3333, 0.0, 0.2747], ["H", 0.1667, 0.1667, 0.2747], ["H", 0.3333, 0.5, 0.2747], ["H", 0.5, 0.8333, 0.2747], ["H", 0.5, 0.3333, 0.2747], ["H", 0.6667, 0.6667, 0.2747], ["H", 0.8333, 0.0, 0.2747], ["H", 0.6667, 0.1667, 0.2747], ["H", 0.8333, 0.5, 0.2747], ["H", 0.0, 0.8333, 0.2747], ["H", 0.0, 0.3333, 0.2747], ["O", 0.4618, 0.5276, 0.8401], ["Ti", 0.4063, 0.6385, 0.7627], ["O", 0.4672, 0.1023, 0.7906], ["O", 0.6465, 0.3328, 0.9619], ["O", 0.1543, 0.6852, 0.9122], ["O", 0.6636, 0.8373, 0.6764], ["Ti", 0.0595, 0.7894, 0.7643], ["O", 0.2554, 0.948, 0.7368], ["O", 0.9321, 0.9695, 0.8456], ["O", 0.5171, 0.3296, 0.9112], ["Mg", 0.9301, 0.7889, 0.8642], ["O", 0.9946, 0.5195, 0.6792], ["O", 0.4865, 0.5143, 0.6767], ["Ti", 0.6008, 0.1989, 0.7101], ["O", 0.7493, 0.6663, 0.8385], ["O", 0.1754, 0.3115, 0.9603], ["O", 0.9956, 0.655, 0.8431], ["O", 0.5881, 0.6035, 0.9072], ["O", 0.5177, 0.0318, 0.6792], ["Ti", 0.2085, 0.781, 0.8343], ["Ti", 0.1726, 0.0106, 0.7006], ["O", 0.7183, 0.5784, 0.7338], ["Ti", 0.3193, 0.0549, 0.8742], ["Ti", 0.2028, 0.5625, 0.8879], ["Ti", 0.3198, 0.1047, 0.7628], ["O", 0.6797, 0.3459, 0.6782], ["O", 0.1636, 0.0024, 0.7891], ["Ti", 0.6398, 0.4781, 0.9335], ["O", 0.6798, 0.9016, 0.9103], ["O", 0.1697, 0.8214, 0.9613], ["O", 0.7499, 0.1326, 0.7917], ["O", 0.8085, 0.4878, 0.9086], ["O", 0.835, 0.6529, 0.6775], ["Ti", 0.3173, 0.8243, 0.9355], ["O", 0.7799, 0.3474, 0.7311], ["O", 0.2668, 0.4837, 0.789], ["O", 0.9921, 0.1066, 0.7948], ["O", 0.9317, 0.4427, 0.7926], ["Mg", 0.1803, 0.682, 0.7027], ["O", 0.3095, 0.1494, 0.9617], ["O", 0.1528, 0.937, 0.8503], ["O", 0.1872, 0.3539, 0.6788], ["O", 0.2558, 0.4276, 0.892], ["O", 0.6618, 0.4147, 0.7899], ["Ti", 0.6887, 0.9707, 0.7056], ["Mg", 0.5296, 0.1622, 0.9333], ["O", 0.3246, 0.6574, 0.6758], ["Ti", 0.8016, 0.3382, 0.8808], ["O", 0.9953, 0.0052, 0.9619], ["Ti", 0.0976, 0.0621, 0.8245], ["Ti", 0.3208, 0.3972, 0.8149], ["O", 0.6692, 0.1723, 0.897], ["O", 0.3765, 0.9873, 0.9093], ["O", 0.8953, 0.685, 0.7858], ["O", 0.3196, 0.1468, 0.6778], ["Ti", 0.8325, 0.0106, 0.9369], ["O", 0.9872, 0.1247, 0.9127], ["Ti", 0.5584, 0.4479, 0.7548], ["Mg", 0.4314, 0.4141, 0.8819], ["O", 0.9951, 0.518, 0.9609], ["Ti", 0.1618, 0.1566, 0.9377], ["O", 0.0035, 0.4143, 0.885], ["Ti", 0.9693, 0.6487, 0.9308], ["Mg", 0.0506, 0.255, 0.8763], ["O", 0.518, 0.5204, 0.9617], ["Ti", 0.7494, 0.7825, 0.7532], ["Ti", 0.8573, 0.2932, 0.7656], ["O", 0.0142, 0.6554, 0.7308], ["O", 0.7543, 0.8572, 0.7915], ["O", 0.4257, 0.2279, 0.8509], ["O", 0.4527, 0.7826, 0.7884], ["O", 0.8575, 0.178, 0.8522], ["O", 0.1868, 0.7737, 0.7931], ["O", 0.1722, 0.846, 0.6784], ["O", 0.682, 0.8312, 0.9634], ["O", 0.9639, 0.783, 0.9083], ["Ti", 0.8561, 0.5378, 0.8148], ["O", 0.5711, 0.6043, 0.7809], ["O", 0.1907, 0.1477, 0.7351], ["Ti", 0.8108, 0.0418, 0.8245], ["O", 0.022, 0.999, 0.6781], ["O", 0.4109, 0.7439, 0.9048], ["O", 0.6424, 0.8833, 0.8418], ["O", 0.3858, 0.9371, 0.8515], ["Ti", 0.0104, 0.1017, 0.752], ["Ti", 0.6268, 0.7102, 0.8222], ["O", 0.8157, 0.14, 0.9614], ["O", 0.5889, 0.7766, 0.7352], ["O", 0.2359, 0.1392, 0.8999], ["O", 0.7245, 0.3629, 0.8425], ["O", 0.8227, 0.6435, 0.961], ["O", 0.3913, 0.2949, 0.7909], ["O", 0.9946, 0.265, 0.7476], ["O", 0.615, 0.0618, 0.7342], ["O", 0.9674, 0.884, 0.7447], ["O", 0.8273, 0.9886, 0.7332], ["Mg", 0.5519, 0.9374, 0.8785], ["O", 0.2383, 0.6359, 0.849], ["Ti", 0.5434, 0.7175, 0.93], ["Ti", 0.5428, 0.2632, 0.8158], ["Ti", 0.8529, 0.5374, 0.7065], ["O", 0.2797, 0.6096, 0.7307], ["O", 0.4813, 0.9868, 0.9615], ["O", 0.362, 0.6912, 0.961], ["O", 0.4915, 0.2481, 0.7353], ["Mg", 0.5539, 0.9828, 0.7772], ["Ti", 0.3362, 0.5043, 0.6999], ["O", 0.8045, 0.1335, 0.6798], ["O", 0.4094, 0.4626, 0.736], ["O", 0.1767, 0.2491, 0.84]]}, "definitions": "The barrier for holes is the channel's valence edge less the insulator's, and that for electrons is the insulator's conduction edge less the channel's. By our own rule, the glass's valence edge passes over one filled level for every 20 anions, which in oxides usually puts it 0.2 to 0.7 eV under the highest, and with nitrogen can put it further. Its conduction edge passes over up to as many empty levels that are spread over fewer than ten atoms.", "run_times": ["r²SCAN and HSE06 on the channel's crystal (8 atoms): 8 s on 16 vCPUs (Intel Xeon).", "melt, quench and vibrations of the glass with PET-MAD, 6 runs (112 atoms): 972 to 2,424 s each on 4 vCPUs (AMD EPYC, Intel Xeon).", "r²SCAN relaxation of the glass in the DFT code, 6 runs (112 atoms): 148 to 806 s each on 16 vCPUs (AMD EPYC).", "levels of the glass in the DFT code, once with HSE06 and twice with dielectric-dependent PBE0, 6 runs (112 atoms): 353 to 775 s each on 16 vCPUs (AMD EPYC, Intel Xeon).", "melt and quench of the insulator on the channel with PET-MAD, 10 runs (278 atoms): 1,102 to 1,633 s each on 16 vCPUs (AMD EPYC).", "r²SCAN relaxation of the stack in the DFT code, 10 runs (374 atoms): 204 to 408 s each on 16 vCPUs (AMD EPYC, Intel Xeon)."]}